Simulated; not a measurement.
{"what": "The passage of one Pb atom through graphene with a divacancy rebuilt as three pentagons and three heptagons.", "series": ["Metals through graphene with a divacancy rebuilt as three pentagons and three heptagons (the metal changes)", "Pb through openings in graphene (the opening changes)"], "method": "Plane-wave PAW DFT in our DFT code, with a smooth cutoff about 390 eV, Gaussian smearing of 0.05 eV, a dipole correction and a search for lower electronic states at each minimum and top. Structures, and every value that names no other method, are from r²SCAN+rVV10 on a shifted 2×2 k-mesh, at its own lattice constant. The values of HSE06+rVV10, rev-vdW-DF2, RPBE are single points at those structures, and not their own minima or saddles. HSE06's rVV10 has our DFT code's own fitted damping. RPBE has no dispersion. Each value under energies includes the change that r²SCAN+rVV10 gave on a shifted 4×4 k-mesh. The periodic cell is neutral, with one guest, and the sheet free-standing, with no substrate, metal film or field. Energies are static, with no zero-point or thermal terms, and with collinear spin and no spin–orbit coupling.", "search": "The learned potential PET-MAD-S 1.6 proposed the structures: it dropped the atom on up to ten spots of each face (or of one, where they're alike) and put it at 16 random places in the sheet, all within 2.3 Å of the defect's middle, and relaxed 7 ways through, of which 1 had its minima relaxed in DFT. The minima and tops given here were then relaxed in r²SCAN+rVV10, with every atom free and the cell fixed, the tops by a climbing elastic band. The atom was also dropped into the widest channel in r²SCAN+rVV10 itself. The path is the lowest over all those hops, which may be joined through copies by symmetry. Hops that looked far lower than the highest weren't climbed. No path was tried on which the atom stays behind in place of one of the sheet's, so a lower route may exist.", "lab_check": "The barriers are unchecked, as we found no measured one for a metal's passage through a known opening. Against related measurements, mostly on supported sheets or bulk crystals, r²SCAN+rVV10 missed two of our marks. Taking a top under the free atom's energy plus 0.3 eV as passable, it gave 4 of 5 reported outcomes (3 of them inferred with DFT's help), but not the only one that was blocked, Au at bilayer silica. For K on graphene it gave a binding 46% (0.46 eV) stronger, and a height just over 7% lower, than those on graphite, against marks of 25% and 7%. It met our marks on 6 bond lengths in graphene's holes (1.2% off on average; 4 are EXAFS fits of N-doped carbon powders) and on adatoms' sites and magnetism (5 of 6 right, but not Co's site).", "known_errors": "The search can miss a lower path or minimum. A second one, with other random starts and twice the effort, moved 5 of 58 random cases' barriers by over 0.1 eV: one down by 0.4 eV (53%), and four up by 8 to 14%. Another learned potential led DFT to a barrier over 0.1 eV lower in 2 of 27 (by 4 to 5%), and to such a deeper minimum in 1 of 28 (by 7% of its binding). Cells about twice as large moved 10 barriers by 0.05 eV on average (1.5% of their mean, but 45% of the smallest), and their binding energies by up to 7%, though the cases that depend most on the k-mesh weren't among them. In 4 cases VASP, on the same structures, differed by up to 0.02 eV in the barrier (at most 8%) and up to 0.13 eV in the binding energy (29% of that one).", "definitions": "A minimum counts if the guest has pulled none of the sheet's atoms from its place and lies within 3.1 Å of the defect's axis, or else only where no other was found. A landing is the lowest such one that an atom dropped from that side relaxed into, which can lie within the sheet, or at which the proposed paths stopped at over 0.5 Å from the middle on that side, if the way from there has the same top. A barrier is the path's top over that landing, so it leaves out the energy to get away again afterwards. The binding energy is the free atom's and the empty sheet's, less that of the deepest minimum that counts, which needn't lie on the path. A height is over the sheet's middle plane, as that lies about the atom. The solid metal is fcc Pb.", "empty_sheet": {"cell": "C70", "unstrained_lattice_constant_A": 2.455, "faces_are_alike": true, "widest_straight_channel_radius_to_the_nuclei_A": 1.59, "buckling_A": 0.01, "cell_moment_muB": {"r²SCAN+rVV10": 0.0, "HSE06+rVV10": 0.0, "rev-vdW-DF2": 0.0, "RPBE": 0.0}, "about_the_moments": "On the finer k-mesh r²SCAN+rVV10 gives the cell 0.72 μB, so these moments, and the splitting of any levels, come partly from the coarser one.", "work_function_of_the_upper_face_eV": 4.74, "about": "This is the lowest form that was found from starts near the plain cut. One whose atoms have hopped to other sites could be lower."}, "free_atom_moment_muB": {"r²SCAN+rVV10": 2.0, "HSE06+rVV10": 2.0, "rev-vdW-DF2": 2.0, "RPBE": 2.0}, "energies": {"barrier_from_above_eV": {"r²SCAN+rVV10": 8.55, "HSE06+rVV10": 8.69, "rev-vdW-DF2": 8.6, "RPBE": 8.74}, "binding_energy_eV": {"r²SCAN+rVV10": 2.19, "HSE06+rVV10": 2.51, "rev-vdW-DF2": 2.22, "RPBE": 1.52}, "top_over_the_free_atom_eV": {"r²SCAN+rVV10": 6.37, "HSE06+rVV10": 6.18, "rev-vdW-DF2": 6.38, "RPBE": 7.22}, "deepest_minimum_over_the_solid_metal_eV": {"r²SCAN+rVV10": 0.92}, "top_over_the_solid_metal_eV": {"r²SCAN+rVV10": 9.47}, "deepest_minimum_over_an_adatom_on_the_perfect_sheet_eV": {"r²SCAN+rVV10": -1.71, "HSE06+rVV10": -2.05, "rev-vdW-DF2": -1.76, "RPBE": -1.55}, "top_over_an_adatom_on_the_perfect_sheet_eV": {"r²SCAN+rVV10": 6.84, "HSE06+rVV10": 6.64, "rev-vdW-DF2": 6.85, "RPBE": 7.2}}, "agreement": {"barrier_from_above": "The 4 functionals span 0.19 eV (2% of r²SCAN+rVV10's value), and agree on the sign.", "binding_energy": "The 4 functionals span 0.99 eV (45% of r²SCAN+rVV10's value), and agree on the sign.", "top_over_the_free_atom": "The 4 functionals span 1.04 eV (16% of r²SCAN+rVV10's value), and agree on the sign."}, "rates": {"about": "log₁₀ of the passages a second of an atom at the upper landing, by Arrhenius's law with an assumed, and not calculated, attempt frequency of 10¹³ per second. It leaves out getting away on the far side, and the atom's leaving by easier ways.", "at_100_C": {"r²SCAN+rVV10": -102.5, "HSE06+rVV10": -104.4, "rev-vdW-DF2": -103.2, "RPBE": -105.0, "spread_in_decades": 2.6}, "at_400_C": {"r²SCAN+rVV10": -51.0, "HSE06+rVV10": -52.1, "rev-vdW-DF2": -51.4, "RPBE": -52.4, "spread_in_decades": 1.4}}, "landing_from_above": {"height_A": 2.24, "nearest_neighbours_A": {"C": [2.35]}, "guest_hirshfeld_moment_muB": 0.0, "guest_bader_charge_e": 0.83, "largest_move_of_a_sheet_atom_A": 0.16, "cell_moment_muB": {"r²SCAN+rVV10": 0.0, "HSE06+rVV10": 0.0, "rev-vdW-DF2": 0.0, "RPBE": 0.0}, "work_function_of_the_upper_face_eV": 3.61}, "top_of_the_path": {"height_A": -0.06, "nearest_neighbours_A": {"C": [2.0, 2.05, 2.2, 2.4]}, "guest_hirshfeld_moment_muB": 0.0, "guest_bader_charge_e": 1.23, "sheet_bonds_opened": ["C–C from 1.52 to 3.29 Å", "C–C from 1.49 to 3.50 Å"], "largest_move_of_a_sheet_atom_A": 2.13, "cell_moment_muB": {"r²SCAN+rVV10": 0.0, "HSE06+rVV10": 0.0, "rev-vdW-DF2": 0.0, "RPBE": 0.0}, "work_function_of_the_upper_face_eV": 4.31, "energy_of_bending_the_sheet_alone_eV": 9.55}, "path": {"about": "From above to below, in r²SCAN+rVV10, without the finer mesh. Energies count from the landing from above, and the images' include the smearing's entropy.", "steps": [{"minimum_eV": 0.0, "height_A": 2.24, "nearest_neighbours_A": {"C": [2.35]}}, {"hop": "climbed", "top_eV": 8.57, "images_height_A": [2.24, 2.18, 1.86, 1.46, -0.06, -1.64, -1.99, -2.22, -2.24], "images_eV": [0.0, 0.55, 4.74, 5.82, 8.57, 6.05, 4.82, 0.63, 0.0], "images_cell_moment_muB": [0, 0, 0, 0, 0, 0, 0, 0, 0]}, {"minimum_eV": 0.0, "height_A": -2.24, "nearest_neighbours_A": {"C": [2.35]}}], "crosses_this_far_from_the_axis_A": 1.0}, "structures": {"about": "Cartesian positions in Å, from r²SCAN+rVV10, of the guest and of 24 of the sheet's atoms about its way.", "cell": [[14.728, 0.0, 0.0], [-7.364, 12.755, 0.0], [0.0, 0.0, 14.0]], "empty": ["C -1.27 3.60 0.00", "C -0.17 2.70 0.00", "C 2.36 -2.65 0.00", "C 3.62 -3.43 0.00", "C 2.42 -1.20 0.00", "C 2.42 1.20 0.00", "C 3.75 0.69 0.00", "C 1.12 3.37 0.00", "C 2.36 2.65 0.00", "C 3.75 -0.70 0.00", "C -3.47 0.72 0.00", "C -2.48 -2.90 0.00", "C -1.27 -3.59 0.00", "C -3.48 -0.72 0.00", "C -2.25 -1.50 0.00", "C -2.25 1.50 0.00", "C -2.48 2.90 0.00", "C 1.16 -4.84 0.00", "C -0.17 -2.70 0.00", "C 1.12 -3.37 0.00", "C 0.00 0.00 0.00", "C 1.49 0.00 0.00", "C -0.74 1.29 0.00", "C -0.74 -1.29 0.00"], "landing_from_above": ["Pb 0.01 0.00 2.19", "C -1.27 3.60 0.01", "C -0.16 2.73 0.01", "C 2.37 -2.66 -0.01", "C 3.62 -3.43 -0.01", "C 2.44 -1.22 0.00", "C 2.44 1.22 0.01", "C 3.75 0.70 0.01", "C 1.12 3.38 0.00", "C 2.37 2.66 0.00", "C 3.75 -0.70 0.00", "C -3.49 0.72 0.00", "C -2.48 -2.90 0.00", "C -1.27 -3.60 0.01", "C -3.49 -0.72 -0.01", "C -2.28 -1.50 0.00", "C -2.28 1.50 0.01", "C -2.48 2.90 0.02", "C 1.16 -4.85 0.01", "C -0.16 -2.73 0.01", "C 1.12 -3.38 0.00", "C 0.00 0.00 -0.15", "C 1.49 0.00 0.03", "C -0.74 1.29 0.03", "C -0.74 -1.29 0.03"], "top_of_the_path": ["Pb 0.24 -0.95 -0.40", "C -1.29 3.63 -0.04", "C -0.23 2.76 -0.38", "C 2.47 -2.72 0.46", "C 3.71 -3.48 0.47", "C 2.63 -1.26 0.53", "C 2.57 1.18 0.24", "C 3.88 0.67 0.36", "C 1.12 3.33 -0.20", "C 2.39 2.61 -0.01", "C 3.92 -0.72 0.51", "C -3.58 0.78 -0.40", "C -2.45 -2.90 -0.63", "C -1.22 -3.61 -0.37", "C -3.63 -0.71 -0.54", "C -2.52 -1.51 -0.96", "C -2.44 1.66 -0.43", "C -2.54 2.98 -0.03", "C 1.23 -4.93 0.27", "C -0.01 -2.97 -0.11", "C 1.24 -3.51 0.24", "C -1.04 0.41 -1.57", "C 1.79 -0.02 0.45", "C -1.01 1.53 -0.79", "C -1.67 -0.70 -1.83"]}, "run_times": ["relaxation with r²SCAN+rVV10 in our DFT code (2 atoms): 4 s on 8 vCPUs (AMD EPYC).", "starting structures, relaxed by the learned potential PET-MAD-S 1.6 (70 atoms): 69 s on 4 vCPUs (AMD EPYC).", "r²SCAN+rVV10 relaxations in our DFT code, with searches for lower electronic states, 7 runs (70 to 71 atoms): 52 to 498 s each on 16 vCPUs (AMD EPYC, AMD EPYC 9755, Intel Xeon).", "a search for resting places and paths, by the learned potential PET-MAD-S 1.6 (71 atoms): 444 s on 8 vCPUs (AMD EPYC).", "r²SCAN+rVV10 climbing elastic band in our DFT code, with a search for lower electronic states at its top (71 atoms): 423 s on 16 vCPUs (AMD EPYC 9755).", "single points in our DFT code, with searches for lower electronic states, by r²SCAN+rVV10, rev-vdW-DF2, RPBE, 4 runs (1 to 71 atoms): 116 to 519 s each on 16 vCPUs (AMD EPYC, AMD EPYC 9755).", "HSE06+rVV10 single point in our DFT code, started from r²SCAN+rVV10's, with searches for lower electronic states, 2 runs (71 atoms): 25 s each on one H100.", "single points in our DFT code, with searches for lower electronic states, by r²SCAN+rVV10 (70 atoms): 99 s on 16 vCPUs (Intel Xeon).", "HSE06+rVV10 single point in our DFT code, started from r²SCAN+rVV10's, with searches for lower electronic states, 2 runs (1 to 70 atoms): 21 to 27 s each on one H200.", "r²SCAN+rVV10 relaxation of the solid metal in our DFT code (1 atoms): 6 s on 8 vCPUs (AMD EPYC)."]}